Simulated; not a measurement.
{"title": "On bare CuO(111), one Cu atom takes 1 HCOO", "sort": "removal by an acid", "process": "A model of a step in thermal atomic layer etching. Materials and reagents are varied systematically, so this pair needn't be a known or workable etch.", "surface": "bare CuO(111). The reacting atom is one of the top Cu atoms, chosen for its low coordination. It starts with 3 O as neighbours.", "notation": "Each energy is that of its equation's right side less the left, so it's negative where energy is released. What isn't in square brackets is a gas.", "series": [{"series": "On oxides, a metal atom takes 1 HCOO", "what_changes": "the surface", "here": "bare CuO(111)"}, {"series": "On bare CuO(111), one Cu atom takes 1 of an anionic ligand", "what_changes": "the ligand", "here": "HCOO"}, {"series": "On bare CuO(111), one Cu atom takes one HCOO after another", "what_changes": "their number", "here": 1}], "method": {"slab": "The slab was cut from the crystal, at r²SCAN+rVV10's lattice, as a stoichiometric and nonpolar one whose ending the learned potential PET-MAD chose. Both its sides were relaxed in r²SCAN+rVV10 before its lowest atoms were held. Its ions start in high spin, in an antiferromagnetic order. The searches for lower electronic states keep that order, and no Hubbard U is used. For this record DFT relaxed all but the 32 held atoms of the slab's 128 (Cu₆₄O₆₄), in a periodic cell of 11.49 by 12.90 Å at 111° (1.39 nm²) that is 27.5 Å high.", "dft": "Plane-wave PAW DFT in our DFT code, with a cutoff of 570 eV (around which the plane waves fade out), a 2×2 mesh of k-points shifted from Γ by 0.5 and 0.5 of a step, Gaussian smearing of 0.02 eV and a dipole correction. Each gas is one molecule in a box, at the same cutoff. Structures were converged on r²SCAN+rVV10's own forces, to 0.03 eV/Å unless a doubt says otherwise, by our optimiser, in which a learned potential only chooses the next point. Each energy is then a single point with a search for lower electronic states, magnetic ones included. The values in HSE06-D3(BJ), rev-vdW-DF2 and RPBE are such single points on r²SCAN+rVV10's structures, and not those methods' own minima or saddles. RPBE has no dispersion term, so can put a state that dispersion binds, as it does a large adsorbed molecule, far too high.", "search": "Each changed surface was searched with the potential PET-MAD-S 1.6, learned from r²SCAN without spin, with D3(BJ) added, in 432 relaxations from random starts, short hot dynamics, ligands placed anew, hops of anions and hops of protons. The lowest forms were then annealed and ranked again by a second learned potential, for further starts. Only forms in which every ligand is whole and bonded to the reacting atom, and no other metal atom has moved by over 1.6 Å, were counted. Those counts include a deeper search, from new starts and with more moves of anions, for the surface with 1 HCOO on its Cu atom and 1 H on its O atoms. Molecules' shapes and spins were searched with the learned potential OrbMol-v2. DFT relaxed the lowest one or few of each, and its own lowest is given. A lower form may exist."}, "known_errors": ["This sort missed our check against whether acetylacetone etches oxide powders continuously, a little or not at all, which tests only an order. Over 9 cases, the energy of an atom's whole removal from one flat face in r²SCAN+rVV10 put 7 of 20 like pairs (35%) in the measured order, where the mark was 75% and chance gives 50%. So these energies alone don't tell which oxides an acid etches. No other acid was tested. Split afterwards, 4 of 6 pairs of one valence were right, but only 3 of the other 14. The likely reason is that these energies lack the entropy of the gas that is used up, and so favour a metal that takes more ligands.", "A search with twice the effort and another seed led DFT to a form of one of the changed surfaces over 0.1 eV lower in 11 of 46 repeated cases (by up to 1.33 eV). Those repeats were made without any deeper search. On halides, slabs with 1.5 to 2.1 times the atoms changed 12 cases' energies by 0.076 eV on average (2.1% of their mean size), and by at most 0.22. VASP, on the same structures and where it found the same total moments, changed 26 cases' energies by 0.035 eV on average (1.3% of their mean size), and by at most 0.18. A finer k-mesh changed 24 cases' energies by 0.007 eV on average (0.2% of their mean size), and by at most 0.08.", "With two or more ligands on the atom, one search alone can miss a far lower form. ", "Molecules and crystals passed our check of the changes between like cases, against measured or tabulated enthalpies, which include the vibrations that these energies lack. r²SCAN+rVV10's mean errors, with their shares of the enthalpies' mean size, were 0.17 eV (5%) for 19 sublimations of halides, 0.10 eV (9%) for 13 gaseous dimers and adducts, 0.31 eV (33%) for 9 gas reactions that each exchange two to four F for Cl (half of it from InF₃ alone) and 0.33 eV (35%) for 4 reactions that form gaseous acetylacetonates. In the first two groups its values mostly lie above the enthalpies. On r²SCAN+rVV10's structures the four shares were 4, 8, 50 and 52% in HSE06-D3(BJ); 11, 10, 39 and 46% in rev-vdW-DF2; 43, 42, 41 and 53% in RPBE; 4, 5, 35 and 24% in ωB97M-V.", "Energies are electronic ones, extrapolated to no smearing, with no zero-point, thermal or entropy terms and no spin–orbit coupling. They hold for this slab and coverage, and the slab's size wasn't varied for this case.", "These are differences between minima. No barrier was calculated, nor any decomposition of the ligands, and each gas is the one written molecule, though some would condense or form larger ones."], "doubts": ["r²SCAN+rVV10 makes CuO's cell 10% shorter along a and 14% longer along b than measured (Crystallography Open Database, 7212242), and the slab has that lattice."], "values": [{"quantity": "energy to take up the last ligand from its acid", "definition": "[the starting surface] + HCOOH → [the surface with 1 HCOO on its Cu atom and 1 H on its O atoms]", "eV": {"r²SCAN+rVV10": -2.24, "HSE06-D3(BJ)": -2.25, "rev-vdW-DF2": -1.55, "RPBE": -0.97}, "agreement": "The 3 methods with dispersion agree on the sign, and span 0.70 eV, or 31% of r²SCAN+rVV10's value. RPBE, without dispersion, has the same sign as r²SCAN+rVV10."}], "notes": ["In RPBE and rev-vdW-DF2 a slab has next to no gap where r²SCAN+rVV10 gives it one, so those values are less sure.", "rev-vdW-DF2's values are less sure, since the program warned of the starting surface and the surface with 1 HCOO on its Cu atom and 1 H on its O atoms (changed order, unconfirmed state).", "In rev-vdW-DF2 the atoms' moments differ much from r²SCAN+rVV10's in the starting surface and the surface with 1 HCOO on its Cu atom and 1 H on its O atoms.", "RPBE's values are less sure, since the program warned of the starting surface and the surface with 1 HCOO on its Cu atom and 1 H on its O atoms (changed order, lower energy magnetic state, unconfirmed state).", "In RPBE the atoms' moments differ much from r²SCAN+rVV10's in the starting surface and the surface with 1 HCOO on its Cu atom and 1 H on its O atoms."], "states": {"about": "All of these are r²SCAN+rVV10's, unless a key names another method. An atom's number is its place in the cell, and a bonded neighbour is any atom within about 1.3 times the sum of the covalent radii. Atoms' moments are Hirshfeld's. A slab's gap and edges are those of the whole thin slab at its k-points, surface states and underside included, so they aren't the material's own. Those points omit Γ, so they can overstate even the slab's gap, and serve only to compare states. The dipole is the whole cell's, and is positive where its positive end is on top. Numbers differ from state to state. Positions are those of the reacting atom, its ligands and their bonded neighbours, or of the atoms around a vacancy, with the vacuum along +z.", "each": [{"state": "the starting surface", "formula": "Cu₆₄O₆₄", "bonded_neighbours_Å": {"Cu60": "O120 1.81, O112 1.90, O100 1.93"}, "bonds_that_tie_it_to_the_surface_Å": {"Cu60": [1.81, 1.9, 1.93]}, "bader_charges_e": {"Cu60": 0.99}, "moments_muB": {"cell": 0.0, "Cu60": 0.51, "sizes on the other Cu": "0.51 to 0.57"}, "gap_eV": {"r²SCAN+rVV10": 0.4, "HSE06-D3(BJ)": 2.13}, "band_edges_from_the_vacuum_eV": {"r²SCAN+rVV10": {"highest_filled": -5.41, "lowest_empty": -5.01}, "HSE06-D3(BJ)": {"highest_filled": -6.24, "lowest_empty": -4.11}}, "dipole_e_Å": 0.0, "positions_Å": "Cu60 -0.82 9.62 13.59; O100 -0.86 9.41 11.67; O112 -0.52 11.47 13.26; O120 -1.07 7.91 14.11"}, {"state": "the surface with 1 HCOO on its Cu atom and 1 H on its O atoms", "formula": "Cu₆₄CH₂O₆₆", "other_starts_relaxed_by_dft_lie_higher_by_eV": [0.14, 0.27], "bonded_neighbours_Å": {"Cu60": "O112 1.92, O100 1.92, O132 1.94, O120 2.00, Cu62 2.71", "H129": "O120 0.97"}, "bonds_that_tie_it_to_the_surface_Å": {"Cu60": [1.92, 1.92, 2.0]}, "ligands'_bonds_to_metal_atoms_Å": ["HCOO: O130–Cu62 1.95, O132–Cu60 1.94"], "rise_from_its_starting_place_Å": 0.14, "bader_charges_e": {"Cu60": 1.11, "O130": -1.21, "O132": -1.23, "sum over the ligands": -0.65}, "moments_muB": {"cell": 0.0, "Cu60": 0.57, "sizes on the other Cu": "0.50 to 0.57"}, "gap_eV": {"r²SCAN+rVV10": 0.38, "HSE06-D3(BJ)": 2.04}, "band_edges_from_the_vacuum_eV": {"r²SCAN+rVV10": {"highest_filled": -5.13, "lowest_empty": -4.75}, "HSE06-D3(BJ)": {"highest_filled": -5.98, "lowest_empty": -3.93}}, "dipole_e_Å": 0.22, "positions_Å": "Cu60 -0.68 9.76 13.73; Cu62 2.03 9.68 13.70; O100 -0.84 9.40 11.85; O112 -0.44 11.59 13.19; O120 -1.11 7.88 14.25; H129 -1.11 7.96 15.21; O130 1.83 10.21 15.56; C131 0.72 10.27 16.13; O132 -0.42 10.09 15.63; H133 0.73 10.51 17.21"}, {"state": "HCOOH", "formula": "CH₂O₂", "bonded_neighbours_Å": {"H1": "O2 0.97"}, "bader_charges_e": {"H1": 0.59, "O4": -1.21}}]}, "run_times": ["r²SCAN+rVV10 relaxation in our DFT code, with the learned potential PET-MAD choosing the steps, 4 runs (128 to 133 atoms): 198 to 1,097 s each on 32 vCPUs (AMD EPYC, Intel Xeon).", "r²SCAN+rVV10 single point in our DFT code, with a search for lower electronic states, 4 runs (128 to 133 atoms): 433 to 1,216 s each on 32 vCPUs (AMD EPYC).", "search for low forms with the learned potential PET-MAD and D3(BJ), 4 runs (129 to 133 atoms): 1,378 to 3,234 s each on 16 vCPUs (AMD EPYC, Intel Xeon).", "search for low forms with the learned potential PET-MAD and D3(BJ) (128 atoms): 2,122 s on 32 vCPUs (AMD EPYC).", "rev-vdW-DF2 single point in our DFT code, with a search for lower electronic states, 2 runs (128 to 133 atoms): 1,757 to 2,410 s each on 32 vCPUs (AMD EPYC).", "RPBE single point in our DFT code, with a search for lower electronic states, 2 runs (128 to 133 atoms): 2,203 to 4,379 s each on 32 vCPUs (AMD EPYC, Intel Xeon).", "HSE06-D3(BJ) single point in our DFT code, with a search for lower electronic states (128 atoms): 51 s on one H100.", "anneals by molecular dynamics, and relaxations with a learned potential, and not DFT (133 atoms): 108 s on one shared H100.", "HSE06-D3(BJ) single point in our DFT code, with a search for lower electronic states (133 atoms): 44 s on one H200.", "search for a molecule's low forms with the learned potential OrbMol-v2 (5 atoms): 11 s on 8 vCPUs (AMD EPYC).", "r²SCAN+rVV10 relaxation of a molecule in our DFT code, with the learned potential OrbMol-v2 choosing the steps (5 atoms): 16 s on 16 vCPUs (AMD EPYC).", "r²SCAN+rVV10 single point of a molecule in our DFT code, with a search for lower electronic states (5 atoms): 40 s on 8 vCPUs (AMD EPYC).", "rev-vdW-DF2 single point of a molecule in our DFT code, with a search for lower electronic states (5 atoms): 21 s on 8 vCPUs (AMD EPYC).", "RPBE single point of a molecule in our DFT code, with a search for lower electronic states (5 atoms): 13 s on 8 vCPUs (AMD EPYC).", "HSE06-D3(BJ) single point of a molecule in our DFT code, with a search for lower electronic states (5 atoms): 28 s on 8 vCPUs (AMD EPYC).", "ωB97M-V single point of a molecule in our DFT code, with a search for lower electronic states (5 atoms): 72 s on 8 vCPUs (AMD EPYC)."]}